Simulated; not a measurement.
{"formula": "Rh4IrCu", "space_group": "C2/m", "property": "Bader charges", "method": {"name": "r²SCAN, with Bader's analysis of the density", "program": "our DFT code", "known_error": "In our tests on over 100 crystals, our DFT code's and VASP's mean charges of an element differed by 0.01 e in the median, and by about 0.3 e at most, in perchlorates, where our DFT code's match a calculation with all the electrons."}, "notes": ["Sites are numbered by element in the order of the structure's list, and are given only where an element's atoms differ by 0.05 e or more.", "A Bader charge is not an oxidation state: in a salt it's usually smaller, and in an alloy it also counts how the atoms share the space.", "Our own script averages the atoms' charges, and gives any maximum of the density on a bond between two like atoms of a non-metal or metalloid to those atoms.", "Electrons between the atoms, as in an electride, count as an atom's unless the density has a maximum there.", "The values leave out spin–orbit coupling."], "caution": "The crystal's structure or ground state is in some doubt; see the notes after the results.", "values": {"mean_charges_e": {"Rh": -0.02, "Ir": -0.15, "Cu": 0.22}, "charges_of_unlike_sites_e": {"Rh1": -0.06, "Rh2": 0.02}, "mean_basin_volumes_Å3": {"Rh": 13.9, "Ir": 14.9, "Cu": 10.7}}, "structure": {"cell": {"a": 8.861, "b": 2.687, "c": 7.533, "beta": 115.17}, "sites": [["Rh", "4i", 0.3321, 0, 0.6635], ["Rh", "4i", 0.3354, 0, 0.1684], ["Ir", "2a", 0, 0, 0], ["Cu", "2c", 0, 0, 0.5]], "relaxed_in": "r²SCAN", "starting_structure": "a calculated one from the Alexandria database"}, "ground_state": {"method": "r²SCAN", "program": "our DFT code", "energy_above_hull_meV_per_atom": 47, "magnetic_order": "ferromagnetic", "kind_of_order_is_decided_in_this_method": false}, "notes_on_the_results": {"notes": ["The remaining notes are on the crystal's structure and ground state.", "The magnetic order is undecided, since the lowest states are too close to rank with confidence. DFT often gives a metal weak moments that the real one lacks, so this one's may not be real."]}, "run_times": {"this_property": ["Our DFT code, r²SCAN single point with Bader charges (6 atoms, 972 k-points, spin-polarised): 70 s on 16 vCPUs (AMD EPYC)."]}}